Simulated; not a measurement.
{"series": "Core levels of the products of the adsorption of compounds of S on Si(100)-(2×1), with one OH and one H on each dimer, and every OH on the same side of the row", "what_changes": "the ligands", "about": "These values are gathered from the members' own records, and the series may have further members that aren't given here. A pair of members is compared in the methods that have both. The methods disagree on it if two put it in opposite orders, each by more than any stated margin, and it's otherwise too close to tell if one is within that margin. Signs are counted likewise. A percentage is null where the mean size is within the margin. Agreement between methods doesn't show that they're right.", "quantities": [{"quantity": "shift of the named atom's line from the free molecule's, in eV", "methods_and_checks": ["Plane-wave PAW DFT in VASP 6.6.1, as the difference of total energies with and without a core hole, corrected on a surface for the hole's periodic images. Each functional takes the same structure, which r²SCAN+rVV10 in our DFT code relaxed, mostly from a learned potential's proposal. Each element's binding energies are tied to one measured line, so the functionals' agreement on their size shows little, and it's their changes between members that test them. The runs have a frozen core, and on our test molecules r²SCAN's 2p shifts of Al, Si, P and S were on average 6 to 7% larger than all-electron PySCF's, by up to 0.6 eV, and some metals' were off by as large a share or more. A small shift whose initial- and final-state parts nearly cancel can be off by a larger one. A member with unlike atoms of an element gives the sort that its note names. Unless the quantity names an element, that atom can be of another element from one member to the next, as the one that binds comes first. Outside metals each face has its own zero, its vacuum level, so a change of binding energy between faces includes that of their potentials, and spectra wouldn't show it as it stands. Members can differ in their site and coverage, and their own records have the known errors."], "members": [{"member": "SOCl2", "note": "1s of O, bonded to 2 Si of the surface; counted from free SOCl2's O bonded to S; its sort is unchecked against measurements", "r²SCAN": -3.45, "HSE06": -3.41, "PBEsol": -3.49}, {"member": "SF4", "note": "1s of F, bonded to Si of the surface; counted from free SF4's F bonded to S (the mean of 4 such atoms, at 693.94 eV in r²SCAN, which lie from 692.80 to 695.08); its sort is unchecked against measurements", "r²SCAN": -3.59, "HSE06": -3.66, "PBEsol": -3.6}, {"member": "SF6", "note": "1s of F, bonded to Si of the surface; counted from free SF6's F bonded to S; its sort is unchecked against measurements", "r²SCAN": -4.72, "HSE06": -4.79, "PBEsol": -4.71}], "agreement": {"margin": 0.1, "all methods": {"on_each_member's_sign": {"agree": 3, "disagree": 0}, "on_each_pair's_order": {"agree": 3, "disagree": 0}}, "HSE06 against r²SCAN": {"on_each_member's_sign": {"agree": 3, "disagree": 0}, "on_each_pair's_order": {"agree": 3, "disagree": 0}, "mean_difference": -0.0333, "mean_absolute_difference_as_percent_of_the_mean_size": 1.5, "mean_absolute_difference_in_changes_between_members_as_percent_of_their_mean_size": 8.7}, "PBEsol against r²SCAN": {"on_each_member's_sign": {"agree": 3, "disagree": 0}, "on_each_pair's_order": {"agree": 3, "disagree": 0}, "mean_difference": -0.0133, "mean_absolute_difference_as_percent_of_the_mean_size": 0.5, "mean_absolute_difference_in_changes_between_members_as_percent_of_their_mean_size": 3.9}}}, {"quantity": "S 2p3/2 binding energy from the clean face's vacuum level, in eV", "methods_and_checks": ["Plane-wave PAW DFT in VASP 6.6.1, as the difference of total energies with and without a core hole, corrected on a surface for the hole's periodic images. Each functional takes the same structure, which r²SCAN+rVV10 in our DFT code relaxed, mostly from a learned potential's proposal. Each element's binding energies are tied to one measured line, so the functionals' agreement on their size shows little, and it's their changes between members that test them. The runs have a frozen core, and on our test molecules r²SCAN's 2p shifts of Al, Si, P and S were on average 6 to 7% larger than all-electron PySCF's, by up to 0.6 eV, and some metals' were off by as large a share or more. A small shift whose initial- and final-state parts nearly cancel can be off by a larger one. A member with unlike atoms of an element gives the sort that its note names. Unless the quantity names an element, that atom can be of another element from one member to the next, as the one that binds comes first. Outside metals each face has its own zero, its vacuum level, so a change of binding energy between faces includes that of their potentials, and spectra wouldn't show it as it stands. Members can differ in their site and coverage, and their own records have the known errors."], "members": [{"member": "SOCl2", "note": "2p3/2 of S in Cl2S (which has no bond to the surface), bonded to 2 Cl; its own record has a doubt; its sort is unchecked against measurements. Its energy was slow to settle, probably as electrons drifted into a level that the hole pulls down, so every functional's value may include some or all of that transfer.", "r²SCAN": 168.82, "HSE06": 169.21, "PBEsol": 168.71}, {"member": "SF4", "note": "2p3/2 of S in F2S (which has no bond to the surface), bonded to 2 F; its own record has a doubt; its sort is unchecked against measurements. Its energy was slow to settle, probably as electrons drifted into a level that the hole pulls down, so every functional's value may include some or all of that transfer.", "r²SCAN": 170.4, "HSE06": 170.92, "PBEsol": 170.21}, {"member": "SF6", "note": "2p3/2 of S in F4S (which has no bond to the surface), bonded to 4 F; its own record has a doubt; its sort is unchecked against measurements. Its energy was slow to settle, probably as electrons drifted into a level that the hole pulls down, so every functional's value may include some or all of that transfer.", "r²SCAN": 173.66, "HSE06": 174.32, "PBEsol": 173.32}], "agreement": {"margin": 0.1, "all methods": {"on_each_member's_sign": {"agree": 3, "disagree": 0}, "on_each_pair's_order": {"agree": 3, "disagree": 0}}, "HSE06 against r²SCAN": {"on_each_member's_sign": {"agree": 3, "disagree": 0}, "on_each_pair's_order": {"agree": 3, "disagree": 0}, "mean_difference": 0.523, "mean_absolute_difference_as_percent_of_the_mean_size": 0.3, "mean_absolute_difference_in_changes_between_members_as_percent_of_their_mean_size": 5.6}, "PBEsol against r²SCAN": {"on_each_member's_sign": {"agree": 3, "disagree": 0}, "on_each_pair's_order": {"agree": 3, "disagree": 0}, "mean_difference": -0.213, "mean_absolute_difference_as_percent_of_the_mean_size": 0.1, "mean_absolute_difference_in_changes_between_members_as_percent_of_their_mean_size": 4.8}}}, {"quantity": "shift from the substrate's own line, of a surface atom that the species has changed, in eV", "methods_and_checks": ["Plane-wave PAW DFT in VASP 6.6.1, as the difference of total energies with and without a core hole, corrected on a surface for the hole's periodic images. Each functional takes the same structure, which r²SCAN+rVV10 in our DFT code relaxed, mostly from a learned potential's proposal. Each element's binding energies are tied to one measured line, so the functionals' agreement on their size shows little, and it's their changes between members that test them. The runs have a frozen core, and on our test molecules r²SCAN's 2p shifts of Al, Si, P and S were on average 6 to 7% larger than all-electron PySCF's, by up to 0.6 eV, and some metals' were off by as large a share or more. A small shift whose initial- and final-state parts nearly cancel can be off by a larger one. A member with unlike atoms of an element gives the sort that its note names. Unless the quantity names an element, that atom can be of another element from one member to the next, as the one that binds comes first. Outside metals each face has its own zero, its vacuum level, so a change of binding energy between faces includes that of their potentials, and spectra wouldn't show it as it stands. Members can differ in their site and coverage, and their own records have the known errors."], "members": [{"member": "SOCl2", "note": "2p3/2 of surface Si bonded to O and 2 Si, and to O of the species; its sort is unchecked against measurements", "r²SCAN": 1.69, "HSE06": 1.66, "PBEsol": 1.49}, {"member": "SF4", "note": "2p3/2 of surface Si bonded to O and 2 Si, and to F of the species; its sort is unchecked against measurements", "r²SCAN": 2.04, "HSE06": 2.02, "PBEsol": 1.84}, {"member": "SF6", "note": "2p3/2 of surface Si bonded to O and 2 Si, and to F of the species; its sort is unchecked against measurements", "r²SCAN": 1.94, "HSE06": 1.92, "PBEsol": 1.72}], "agreement": {"margin": 0.1, "all methods": {"on_each_member's_sign": {"agree": 3, "disagree": 0}, "on_each_pair's_order": {"agree": 2, "disagree": 0, "too_close_to_tell": 1}}, "HSE06 against r²SCAN": {"on_each_member's_sign": {"agree": 3, "disagree": 0}, "on_each_pair's_order": {"agree": 2, "disagree": 0, "too_close_to_tell": 1}, "mean_difference": -0.0233, "mean_absolute_difference_as_percent_of_the_mean_size": 1.2, "mean_absolute_difference_in_changes_between_members_as_percent_of_their_mean_size": 2.9}, "PBEsol against r²SCAN": {"on_each_member's_sign": {"agree": 3, "disagree": 0}, "on_each_pair's_order": {"agree": 2, "disagree": 0, "too_close_to_tell": 1}, "mean_difference": -0.207, "mean_absolute_difference_as_percent_of_the_mean_size": 10.9, "mean_absolute_difference_in_changes_between_members_as_percent_of_their_mean_size": 5.7}}}, {"quantity": "F 1s binding energy from the clean face's vacuum level, in eV", "methods_and_checks": ["Plane-wave PAW DFT in VASP 6.6.1, as the difference of total energies with and without a core hole, corrected on a surface for the hole's periodic images. Each functional takes the same structure, which r²SCAN+rVV10 in our DFT code relaxed, mostly from a learned potential's proposal. Each element's binding energies are tied to one measured line, so the functionals' agreement on their size shows little, and it's their changes between members that test them. The runs have a frozen core, and on our test molecules r²SCAN's 2p shifts of Al, Si, P and S were on average 6 to 7% larger than all-electron PySCF's, by up to 0.6 eV, and some metals' were off by as large a share or more. A small shift whose initial- and final-state parts nearly cancel can be off by a larger one. A member with unlike atoms of an element gives the sort that its note names. Unless the quantity names an element, that atom can be of another element from one member to the next, as the one that binds comes first. Outside metals each face has its own zero, its vacuum level, so a change of binding energy between faces includes that of their potentials, and spectra wouldn't show it as it stands. Members can differ in their site and coverage, and their own records have the known errors."], "members": [{"member": "SF4", "note": "1s of F, bonded to Si of the surface; its sort is unchecked against measurements", "r²SCAN": 690.35, "HSE06": 690.26, "PBEsol": 690.28}, {"member": "SF6", "note": "1s of F, bonded to Si of the surface; its sort is unchecked against measurements", "r²SCAN": 690.16, "HSE06": 690.1, "PBEsol": 690.09}], "agreement": {"margin": 0.1, "all methods": {"on_each_member's_sign": {"agree": 2, "disagree": 0}, "on_each_pair's_order": {"agree": 1, "disagree": 0}}, "HSE06 against r²SCAN": {"on_each_member's_sign": {"agree": 2, "disagree": 0}, "on_each_pair's_order": {"agree": 1, "disagree": 0}, "mean_difference": -0.075, "mean_absolute_difference_as_percent_of_the_mean_size": 0.0, "mean_absolute_difference_in_changes_between_members_as_percent_of_their_mean_size": 15.8}, "PBEsol against r²SCAN": {"on_each_member's_sign": {"agree": 2, "disagree": 0}, "on_each_pair's_order": {"agree": 1, "disagree": 0}, "mean_difference": -0.07, "mean_absolute_difference_as_percent_of_the_mean_size": 0.0, "mean_absolute_difference_in_changes_between_members_as_percent_of_their_mean_size": 0.0}}}]}